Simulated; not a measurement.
{"material": "amorphous Mg₀.₆Al₀.₄O₁.₂ on monolayer MoS₂", "family": "amorphous insulators on monolayer channels", "design": {"channel": "MoS2", "host": "Mg", "guest": "Al", "share": 0.4, "nitrogen": 0}, "what": "one periodic stack of amorphous Mg₀.₆Al₀.₄O₁.₂ and monolayer MoS₂, with two interfaces", "formula": "Al26Mg39Mo12H8O82S24", "method": "A stack is periodic, with one perfect trigonal prismatic sheet of 12 formula units between the two faces of a film of the insulator. The film was melted and quenched alone by the learned potential PET-MAD, with every mass set to 25 u, and four hydrogens on each face, which extra anions balance (two H₂O in an oxide). Restraints kept it within 21 Å, the anions apart, and each hydrogen on an anion near its face. That potential, with D3's dispersion, laid the sheet on the film and set the stack's height. Then r²SCAN+rVV10 relaxed its atoms for up to about eight steps at Γ, and r²SCAN at one other k-point lined up the sheet and the film's middle by the potentials at their atoms. The insulator's edges are medians over 6 cells of the glass alone, which PET-MAD quenched and r²SCAN relaxed. They are from PBE0 with 1/ε∞ of exact exchange, in one snapshot of PET-MAD's zero-point and 300 K vibrations. The sheet is cut from the 2H crystal, as r²SCAN+rVV10 relaxes that. Its edges are the free sheet's in HSE06, each moved as spin–orbit coupling moves r²SCAN's. The code is our DFT code, but for the crystal, the spin–orbit shifts and the glass's ε∞, which are VASP's.", "check_against_measurements": {"summary": "This method failed its check, against 20 barriers for holes by photoemission on MoS₂ and WS₂ of one or more layers. A change of insulator was 1.31 eV off (root mean square), where 0.5 was allowed and predicting no change gives 1.28. The values were 1.0 eV off, and the worst, one each of TiO₂ and ZnO, 2.5 eV. Three changes of channel on silica were 0.95 eV off, against 0.57. Six conduction edges by internal photoemission were from 0.4 eV too low to 1.4 eV too high. These figures are from before hydrogen was tethered to the anions in the melt. The channel's gap, which the barrier for electrons subtracts, is unchecked, as are the density, the permittivity and the bonds.", "properties": {}}, "caveats": ["The barriers rest on the dipoles of the film's faces, which the potential and the assumed amount of hydrogen set, and the standard errors leave that out. The potential feels no long-range field, and nothing keeps a film unpolarised. So a stack's barriers are for the film's middle, between faces whose own can differ by 2 eV. An insulator that is grown on a sheet may meet it quite differently, and its screening of the sheet's gap isn't included.", "A stack has a gap if r²SCAN gives it over 0.3 eV at its one k-point. The others are averaged in, and the mean is unsound if they are the majority.", "By our own rule, a cell is partly crystallised if its cations' strongest Bragg peak is over half a perfect crystal's. Glassy ones have 0.15 to 0.4 of it, and some lie between.", "The hybrid's gaps of these glasses can miss those of real films by about 2 eV either way. Silica's is 9.9 eV against a measured 8.9 (Afanas'ev and Stesmans, 2000).", "The quick quench leaves defects in some films, such as molecules of water, or silicon with under four anions."], "this_stack": {"electron_barrier_ev": 2.87, "hole_barrier_ev": 1.44, "r2scan_gap_at_one_k_point_ev": 1.201}, "mean_of_all_stacks": {"electron_barrier_ev": 2.762, "hole_barrier_ev": 1.548, "percent_with_a_gap": 100.0}, "partly_crystallised": false, "strongest_bragg_peak_of_the_cations": 0.22, "closest_pair_across_without_hydrogen": {"atoms": "S–O", "angstrom": 2.92}, "hydrogens_on_no_anion": 0, "oxygens_with_two_or_more_hydrogens": 0, "quench_ps": 14.1, "structure_from_learned_potential": {"lattice_angstrom": [[11.0, 0.0, 0.0], [-5.5, 9.526, 0.0], [0.0, 0.0, 26.116]], "sites_fractional": [["Mo", 0.1564, 0.6528, 0.0544], ["S", 0.8233, 0.3182, 0.9961], ["S", 0.8234, 0.3188, 0.1147], ["Mo", 0.3241, 0.9855, 0.0536], ["S", 0.9895, 0.6511, 0.9945], ["S", 0.9904, 0.6524, 0.1141], ["Mo", 0.1575, 0.1513, 0.055], ["S", 0.8212, 0.818, 0.9956], ["S", 0.823, 0.8177, 0.1145], ["Mo", 0.3243, 0.4858, 0.0554], ["S", 0.9883, 0.1459, 0.9972], ["S", 0.99, 0.1507, 0.1149], ["Mo", 0.4904, 0.8192, 0.0546], ["S", 0.1587, 0.4868, 0.9964], ["S", 0.1575, 0.4871, 0.1146], ["Mo", 0.491, 0.3183, 0.0549], ["S", 0.1559, 0.9851, 0.9947], ["S", 0.1563, 0.9838, 0.1124], ["Mo", 0.6568, 0.6512, 0.0552], ["S", 0.3238, 0.3189, 0.9956], ["S", 0.3243, 0.3184, 0.1147], ["Mo", 0.8209, 0.9825, 0.0558], ["S", 0.4903, 0.6512, 0.9955], ["S", 0.4906, 0.6532, 0.1147], ["Mo", 0.6564, 0.1511, 0.0552], ["S", 0.3237, 0.8184, 0.9945], ["S", 0.3223, 0.8197, 0.1131], ["Mo", 0.824, 0.4857, 0.0549], ["S", 0.492, 0.1531, 0.995], ["S", 0.4893, 0.1508, 0.1142], ["Mo", 0.9883, 0.8168, 0.0541], ["S", 0.657, 0.485, 0.9955], ["S", 0.6574, 0.4849, 0.1144], ["Mo", 0.9904, 0.3184, 0.0554], ["S", 0.6578, 0.986, 0.9954], ["S", 0.6553, 0.9849, 0.115], ["O", 0.5575, 0.0805, 0.8254], ["Mg", 0.0101, 0.2504, 0.4379], ["Mg", 0.6197, 0.5123, 0.615], ["O", 0.6963, 0.1366, 0.5842], ["Mg", 0.8036, 0.2269, 0.7216], ["Al", 0.7028, 0.4141, 0.695], ["Mg", 0.5182, 0.9187, 0.5606], ["O", 0.1395, 0.9987, 0.3329], ["O", 0.8813, 0.7189, 0.3423], ["Mg", 0.274, 0.3102, 0.4063], ["Al", 0.8164, 0.2926, 0.3752], ["O", 0.6516, 0.8704, 0.6019], ["Al", 0.0485, 0.4772, 0.6774], ["Mg", 0.8755, 0.7219, 0.7475], ["O", 0.7793, 0.5978, 0.6902], ["Mg", 0.1664, 0.1841, 0.306], ["Mg", 0.4809, 0.7745, 0.3755], ["Al", 0.816, 0.0592, 0.2908], ["O", 0.887, 0.7474, 0.2346], ["O", 0.1347, 0.8154, 0.4191], ["Al", 0.7381, 0.114, 0.829], ["Mg", 0.2109, 0.5346, 0.3784], ["O", 0.9814, 0.1494, 0.5061], ["O", 0.8506, 0.0651, 0.6809], ["Al", 0.0459, 0.3806, 0.2929], ["O", 0.3187, 0.8707, 0.7717], ["O", 0.9873, 0.4052, 0.3535], ["O", 0.0758, 0.7024, 0.5992], ["Mg", 0.9446, 0.4901, 0.787], ["Mg", 0.1792, 0.1426, 0.7934], ["Mg", 0.1876, 0.9249, 0.593], ["Al", 0.262, 0.4414, 0.6127], ["Mg", 0.8065, 0.1653, 0.5184], ["Mg", 0.0304, 0.8314, 0.2885], ["O", 0.8036, 0.9033, 0.3163], ["O", 0.8715, 0.3938, 0.6539], ["O", 0.1902, 0.418, 0.437], ["Mg", 0.7085, 0.6988, 0.2657], ["O", 0.8261, 0.7495, 0.87], ["Mg", 0.466, 0.2904, 0.283], ["Al", 0.0479, 0.3524, 0.8445], ["O", 0.1733, 0.6587, 0.5133], ["O", 0.1305, 0.2609, 0.8307], ["O", 0.795, 0.6668, 0.5873], ["O", 0.574, 0.4807, 0.538], ["O", 0.0269, 0.3054, 0.91], ["O", 0.117, 0.5294, 0.8298], ["O", 0.0778, 0.1818, 0.3802], ["Mg", 0.0217, 0.1298, 0.8872], ["O", 0.3535, 0.138, 0.8031], ["Al", 0.7621, 0.3147, 0.5986], ["Al", 0.7899, 0.8166, 0.375], ["Al", 0.7508, 0.9341, 0.7283], ["Mg", 0.1561, 0.2164, 0.5504], ["O", 0.6017, 0.4947, 0.2903], ["Mg", 0.4677, 0.1771, 0.6628], ["O", 0.1021, 0.9504, 0.5278], ["O", 0.4932, 0.8817, 0.317], ["O", 0.6943, 0.998, 0.2414], ["Mg", 0.4989, 0.7244, 0.6407], ["O", 0.7053, 0.3647, 0.3812], ["Al", 0.644, 0.8375, 0.4743], ["Mg", 0.7223, 0.5292, 0.3476], ["O", 0.5272, 0.6875, 0.2566], ["O", 0.5783, 0.8395, 0.7032], ["Mg", 0.4904, 0.2552, 0.3983], ["O", 0.083, 0.596, 0.7263], ["O", 0.4288, 0.5753, 0.3709], ["Al", 0.851, 0.8995, 0.834], ["Mg", 0.9773, 0.5894, 0.5376], ["O", 0.8093, 0.0197, 0.8622], ["Mg", 0.5494, 0.2537, 0.7768], ["O", 0.3965, 0.7006, 0.5677], ["Mg", 0.4685, 0.5778, 0.5485], ["Al", 0.5537, 0.0594, 0.3261], ["O", 0.3144, 0.717, 0.4192], ["Mg", 0.9583, 0.9648, 0.4908], ["O", 0.4473, 0.5288, 0.6269], ["Al", 0.4797, 0.3287, 0.5029], ["O", 0.5245, 0.3274, 0.7145], ["Mg", 0.2712, 0.5564, 0.4899], ["O", 0.0204, 0.3287, 0.7134], ["Mg", 0.4179, 0.5107, 0.2968], ["Mg", 0.5148, 0.9551, 0.7407], ["O", 0.3677, 0.2808, 0.3467], ["Al", 0.3233, 0.9409, 0.2535], ["O", 0.6645, 0.8549, 0.4077], ["Al", 0.1173, 0.9955, 0.681], ["Mg", 0.9355, 0.7129, 0.4164], ["O", 0.829, 0.2497, 0.4405], ["Mg", 0.8171, 0.8565, 0.5903], ["O", 0.1349, 0.264, 0.6268], ["Al", 0.2569, 0.0453, 0.493], ["O", 0.065, 0.8342, 0.7125], ["Mg", 0.7517, 0.6401, 0.5144], ["O", 0.8727, 0.5916, 0.4767], ["O", 0.7399, 0.147, 0.3321], ["Mg", 0.0394, 0.8122, 0.8611], ["O", 0.2357, 0.1093, 0.4343], ["O", 0.6242, 0.978, 0.4949], ["O", 0.3773, 0.8298, 0.2244], ["O", 0.2734, 0.0623, 0.6492], ["O", 0.3108, 0.3144, 0.2539], ["O", 0.4623, 0.1028, 0.2796], ["O", 0.5678, 0.2484, 0.475], ["O", 0.7272, 0.0505, 0.767], ["Al", 0.5345, 0.8476, 0.2528], ["O", 0.2659, 0.4254, 0.5452], ["O", 0.8076, 0.8466, 0.7696], ["O", 0.2047, 0.8082, 0.2982], ["O", 0.1942, 0.9766, 0.2301], ["Mg", 0.7713, 0.3853, 0.4686], ["O", 0.9997, 0.6985, 0.7995], ["O", 0.5008, 0.6565, 0.4778], ["O", 0.2495, 0.8955, 0.8738], ["O", 0.3273, 0.1989, 0.5314], ["O", 0.9357, 0.9029, 0.4197], ["O", 0.3479, 0.9514, 0.4875], ["O", 0.6328, 0.3453, 0.6265], ["Al", 0.2409, 0.707, 0.5845], ["O", 0.872, 0.2932, 0.8267], ["Mg", 0.533, 0.0609, 0.4557], ["O", 0.9901, 0.9199, 0.6317], ["O", 0.6994, 0.6372, 0.4081], ["O", 0.9921, 0.203, 0.2808], ["Al", 0.1413, 0.7611, 0.7519], ["Mg", 0.2595, 0.9198, 0.3625], ["Al", 0.2364, 0.7823, 0.4611], ["Al", 0.3695, 0.9973, 0.8234], ["Mg", 0.2235, 0.6598, 0.2614], ["O", 0.2262, 0.5077, 0.3023], ["Al", 0.0919, 0.0329, 0.3917], ["Al", 0.0351, 0.1943, 0.6839], ["O", 0.8501, 0.3815, 0.5401], ["O", 0.1905, 0.5485, 0.6324], ["O", 0.4546, 0.3938, 0.4433], ["Al", 0.5228, 0.5689, 0.4235], ["O", 0.5969, 0.1115, 0.6919], ["O", 0.0333, 0.4893, 0.2441], ["O", 0.1043, 0.1133, 0.7228], ["O", 0.3488, 0.8899, 0.5962], ["Mg", 0.9345, 0.7132, 0.6413], ["O", 0.7626, 0.3716, 0.7527], ["O", 0.7729, 0.8286, 0.5116], ["O", 0.036, 0.9847, 0.8438], ["Mg", 0.6765, 0.0255, 0.6443], ["O", 0.4694, 0.0618, 0.3841], ["H", 0.9555, 0.4716, 0.2227], ["H", 0.2871, 0.3168, 0.2186], ["H", 0.9084, 0.7724, 0.1994], ["H", 0.1809, 0.9916, 0.1948], ["H", 0.9572, 0.3107, 0.9305], ["H", 0.7548, 0.6997, 0.8952], ["H", 0.2081, 0.5806, 0.8141], ["H", 0.2841, 0.8798, 0.9057]]}, "structure_after_r2scan": {"lattice_angstrom": [[11.0, 0.0, 0.0], [-5.5, 9.526, 0.0], [0.0, 0.0, 26.116]], "sites_fractional": [["Mo", 0.0669, 0.6273, 0.0617], ["S", 0.7342, 0.2928, 0.0022], ["S", 0.7342, 0.2932, 0.122], ["Mo", 0.234, 0.9605, 0.0614], ["S", 0.8999, 0.6263, 0.0017], ["S", 0.9003, 0.6262, 0.1215], ["Mo", 0.0667, 0.1267, 0.0618], ["S", 0.7323, 0.7926, 0.0024], ["S", 0.734, 0.7926, 0.1224], ["Mo", 0.2343, 0.4606, 0.0618], ["S", 0.8975, 0.1235, 0.0033], ["S", 0.9004, 0.1263, 0.1225], ["Mo", 0.4006, 0.7936, 0.062], ["S", 0.0677, 0.462, 0.0028], ["S", 0.0678, 0.4607, 0.1214], ["Mo", 0.4012, 0.2932, 0.0621], ["S", 0.0665, 0.9603, 0.0013], ["S", 0.0667, 0.9598, 0.1207], ["Mo", 0.5669, 0.6264, 0.0625], ["S", 0.2352, 0.2936, 0.0024], ["S", 0.2335, 0.2934, 0.1215], ["Mo", 0.7329, 0.9589, 0.0627], ["S", 0.4012, 0.627, 0.0023], ["S", 0.4, 0.6271, 0.1222], ["Mo", 0.5677, 0.1263, 0.062], ["S", 0.2344, 0.7937, 0.0018], ["S", 0.2332, 0.794, 0.1212], ["Mo", 0.7338, 0.4596, 0.0618], ["S", 0.4018, 0.1274, 0.002], ["S", 0.4007, 0.1259, 0.1216], ["Mo", 0.8996, 0.7928, 0.0615], ["S", 0.5672, 0.4602, 0.0024], ["S", 0.5676, 0.4596, 0.1222], ["Mo", 0.9007, 0.2931, 0.0622], ["S", 0.5676, 0.9597, 0.0022], ["S", 0.5668, 0.9595, 0.122], ["O", 0.583, 0.0825, 0.8289], ["Mg", 0.0282, 0.2567, 0.4338], ["Mg", 0.632, 0.5101, 0.6132], ["O", 0.7235, 0.1434, 0.5839], ["Mg", 0.8239, 0.2254, 0.7216], ["Al", 0.7343, 0.4192, 0.6929], ["Mg", 0.5353, 0.9222, 0.5593], ["O", 0.1666, 0.0046, 0.33], ["O", 0.9002, 0.7263, 0.3402], ["Mg", 0.2918, 0.3172, 0.4049], ["Al", 0.8334, 0.2995, 0.3713], ["O", 0.6662, 0.8726, 0.6014], ["Al", 0.0686, 0.4797, 0.6771], ["Mg", 0.9046, 0.7274, 0.7462], ["O", 0.8124, 0.6025, 0.6903], ["Mg", 0.1861, 0.1921, 0.3064], ["Mg", 0.5051, 0.7916, 0.3711], ["Al", 0.8331, 0.0644, 0.2867], ["O", 0.9104, 0.7682, 0.2322], ["O", 0.148, 0.8334, 0.4194], ["Al", 0.7621, 0.1151, 0.8298], ["Mg", 0.2341, 0.5468, 0.3741], ["O", 0.0013, 0.1584, 0.5029], ["O", 0.8693, 0.0658, 0.681], ["Al", 0.0628, 0.3843, 0.2903], ["O", 0.3436, 0.8733, 0.7738], ["O", 0.006, 0.4111, 0.3504], ["O", 0.0939, 0.7068, 0.5942], ["Mg", 0.9711, 0.4902, 0.7871], ["Mg", 0.2071, 0.149, 0.7913], ["Mg", 0.2089, 0.9343, 0.591], ["Al", 0.2788, 0.4433, 0.6112], ["Mg", 0.827, 0.1717, 0.5166], ["Mg", 0.0493, 0.8354, 0.2884], ["O", 0.8136, 0.906, 0.3131], ["O", 0.8917, 0.4015, 0.6535], ["O", 0.2086, 0.4295, 0.4331], ["Mg", 0.7298, 0.7139, 0.2638], ["O", 0.8569, 0.7589, 0.8727], ["Mg", 0.488, 0.2997, 0.2799], ["Al", 0.0741, 0.3534, 0.8478], ["O", 0.1942, 0.6647, 0.5069], ["O", 0.1603, 0.2664, 0.8315], ["O", 0.8059, 0.6721, 0.5879], ["O", 0.592, 0.4879, 0.5355], ["O", 0.0516, 0.2946, 0.9135], ["O", 0.14, 0.5311, 0.8346], ["O", 0.1002, 0.1829, 0.3787], ["Mg", 0.0481, 0.1265, 0.8839], ["O", 0.3809, 0.1428, 0.8019], ["Al", 0.7861, 0.3212, 0.5968], ["Al", 0.8082, 0.8278, 0.373], ["Al", 0.7701, 0.9339, 0.7282], ["Mg", 0.1745, 0.2167, 0.5487], ["O", 0.623, 0.5056, 0.2856], ["Mg", 0.491, 0.1832, 0.6614], ["O", 0.1219, 0.9658, 0.5261], ["O", 0.5136, 0.8941, 0.3111], ["O", 0.717, 0.0018, 0.2349], ["Mg", 0.5146, 0.7267, 0.6407], ["O", 0.7206, 0.3695, 0.3762], ["Al", 0.6614, 0.8455, 0.4726], ["Mg", 0.7383, 0.5373, 0.3449], ["O", 0.5429, 0.6932, 0.2524], ["O", 0.5978, 0.8398, 0.7035], ["Mg", 0.5025, 0.2586, 0.3958], ["O", 0.1111, 0.5985, 0.7268], ["O", 0.4486, 0.5917, 0.3682], ["Al", 0.874, 0.9, 0.8328], ["Mg", 0.0008, 0.5917, 0.5328], ["O", 0.835, 0.0204, 0.8622], ["Mg", 0.5753, 0.2579, 0.7737], ["O", 0.4111, 0.7032, 0.5655], ["Mg", 0.488, 0.5855, 0.5469], ["Al", 0.5726, 0.0712, 0.3224], ["O", 0.3261, 0.7468, 0.4043], ["Mg", 0.9742, 0.9726, 0.4883], ["O", 0.4637, 0.5318, 0.6254], ["Al", 0.4988, 0.3372, 0.4998], ["O", 0.5549, 0.337, 0.7123], ["Mg", 0.283, 0.5521, 0.4908], ["O", 0.0383, 0.3297, 0.7124], ["Mg", 0.4398, 0.5171, 0.2958], ["Mg", 0.5358, 0.9556, 0.7407], ["O", 0.3899, 0.3004, 0.343], ["Al", 0.3419, 0.9451, 0.2503], ["O", 0.6847, 0.8681, 0.4061], ["Al", 0.1406, 0.9992, 0.6805], ["Mg", 0.9484, 0.7201, 0.4152], ["O", 0.8461, 0.2561, 0.4364], ["Mg", 0.8348, 0.8626, 0.5905], ["O", 0.1516, 0.2662, 0.6254], ["Al", 0.2778, 0.0537, 0.4907], ["O", 0.0961, 0.8432, 0.7141], ["Mg", 0.7719, 0.6468, 0.5149], ["O", 0.889, 0.5972, 0.475], ["O", 0.7586, 0.1556, 0.3267], ["Mg", 0.0651, 0.8154, 0.8589], ["O", 0.2675, 0.1233, 0.4314], ["O", 0.6428, 0.9862, 0.4938], ["O", 0.3965, 0.8357, 0.2194], ["O", 0.2956, 0.0702, 0.6479], ["O", 0.3236, 0.2994, 0.248], ["O", 0.4809, 0.1107, 0.2748], ["O", 0.5863, 0.2564, 0.4715], ["O", 0.7489, 0.0511, 0.7678], ["Al", 0.5545, 0.8555, 0.2481], ["O", 0.284, 0.4266, 0.544], ["O", 0.8274, 0.8452, 0.7691], ["O", 0.221, 0.8082, 0.2929], ["O", 0.2173, 0.9775, 0.2204], ["Mg", 0.789, 0.3907, 0.466], ["O", 0.0243, 0.6986, 0.7992], ["O", 0.513, 0.6663, 0.4748], ["O", 0.2731, 0.9054, 0.8748], ["O", 0.3499, 0.2062, 0.5294], ["O", 0.9549, 0.9128, 0.4169], ["O", 0.3669, 0.9573, 0.4853], ["O", 0.6555, 0.3494, 0.6239], ["Al", 0.26, 0.7127, 0.5839], ["O", 0.8986, 0.2938, 0.8299], ["Mg", 0.5523, 0.0684, 0.4531], ["O", 0.0111, 0.9215, 0.6318], ["O", 0.7156, 0.6476, 0.4048], ["O", 0.01, 0.2071, 0.2781], ["Al", 0.1675, 0.7638, 0.7521], ["Mg", 0.2808, 0.9018, 0.3611], ["Al", 0.2535, 0.7919, 0.4569], ["Al", 0.397, 0.0037, 0.8242], ["Mg", 0.2454, 0.6621, 0.2574], ["O", 0.2451, 0.5057, 0.2978], ["Al", 0.1199, 0.0335, 0.3903], ["Al", 0.0542, 0.1959, 0.6827], ["O", 0.8707, 0.3861, 0.5374], ["O", 0.2075, 0.5515, 0.6308], ["O", 0.473, 0.4048, 0.4409], ["Al", 0.5392, 0.5792, 0.421], ["O", 0.6172, 0.1143, 0.6928], ["O", 0.0506, 0.4958, 0.2422], ["O", 0.1253, 0.117, 0.7218], ["O", 0.3676, 0.8947, 0.5963], ["Mg", 0.9525, 0.7147, 0.6376], ["O", 0.7884, 0.3721, 0.7526], ["O", 0.7894, 0.8341, 0.5099], ["O", 0.0601, 0.9854, 0.8406], ["Mg", 0.6965, 0.0295, 0.6434], ["O", 0.4894, 0.0681, 0.3806], ["H", 0.9674, 0.4927, 0.2293], ["H", 0.2975, 0.315, 0.2146], ["H", 0.9491, 0.82, 0.2012], ["H", 0.2459, 0.0746, 0.2158], ["H", 0.9707, 0.2884, 0.93], ["H", 0.7734, 0.6806, 0.8861], ["H", 0.2335, 0.5891, 0.8218], ["H", 0.3056, 0.8806, 0.9051]]}, "definitions": "The barrier for holes is the channel's valence edge less the insulator's, and that for electrons is the insulator's conduction edge less the channel's. By our own rule, the glass's valence edge passes over one filled level for every 20 anions, which in oxides usually puts it 0.2 to 0.7 eV under the highest, and with nitrogen can put it further. Its conduction edge passes over up to as many empty levels that are spread over fewer than ten atoms.", "run_times": ["r²SCAN and HSE06 on the channel in our DFT code, 2 runs (3 to 12 atoms): 8 to 30 s each on 16 vCPUs (AMD EPYC, Intel Xeon).", "melt, quench and vibrations of the glass with PET-MAD, 6 runs (132 atoms): 1,480 to 3,333 s each on 4 vCPUs (AMD EPYC, Intel Xeon).", "r²SCAN relaxation of the glass in our DFT code, 6 runs (132 atoms): 103 to 296 s each on 16 vCPUs (AMD EPYC).", "levels of the glass in our DFT code, once with HSE06 and twice with dielectric-dependent PBE0, 6 runs (132 atoms): 271 to 443 s each on 16 vCPUs (AMD EPYC).", "melt and quench of the film with PET-MAD, 16 runs (155 atoms): 2,309 to 3,369 s each on 4 vCPUs (AMD EPYC).", "relaxation of the sheet on the film with PET-MAD and D3, 16 runs (191 atoms): 580 to 854 s each on 4 vCPUs (AMD EPYC).", "r²SCAN+rVV10 relaxation of the stack in our DFT code, 16 runs (191 atoms): 63 to 221 s each on 16 vCPUs (AMD EPYC, Intel Xeon)."]}